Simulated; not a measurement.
{"formula": "ScGeSe", "space_group": "P4/nmm", "property": "electric field gradients and quadrupole couplings", "method": {"name": "r²SCAN", "program": "dft", "known_error": "In our tests on 74 crystals, 83 quadrupole couplings of various elements lay typically 10% from the measured ones, and within 25% four times in five, though small ones can be far off."}, "notes": ["The gradients are for atoms at rest. Vzz is the tensor's principal value of largest size. A coupling is the size of eQVzz/h, for the isotope's tabulated quadrupole moment Q (Stone, IAEA, INDC(NDS)-0833, 2021)."], "caution": "Some of these results are doubtful; see the notes after them.", "structure": {"origin_choice": 2, "cell": {"a": 3.699, "c": 8.605}, "sites": [["Sc", "2c", 0.25, 0.25, 0.2817], ["Ge", "2a", 0.75, 0.25, 0], ["Se", "2c", 0.25, 0.25, 0.6235]], "relaxed_in": "r²SCAN", "starting_structure": "a calculated one from the Alexandria database"}, "values": {"sites": {"Sc": {"Vzz_1e21_V_per_m2": 0.88, "asymmetry": 0.0, "Vzz_axis": "along c (towards a neighbouring Se)", "isotope": "45Sc", "quadrupole_coupling_size_MHz": 4.67, "highest_NQR_line_MHz": 1.0}, "Ge": {"Vzz_1e21_V_per_m2": -11.7, "asymmetry": 0.0, "isotope": "73Ge", "quadrupole_coupling_size_MHz": 55.2, "highest_NQR_line_MHz": 9.2}, "Se": {"Vzz_1e21_V_per_m2": -3.35, "asymmetry": 0.0}}}, "ground_state": {"method": "r²SCAN", "program": "dft", "energy_above_hull_meV_per_atom": 140, "magnetic_order": "none"}, "notes_on_the_results": {"notes": ["At Sc, a coarser mesh of k-points changes the gradient by 6%.", "At Ge and Se, a coarser mesh of k-points may change the gradient by up to a quarter, or by 0.04 × 10²¹ V/m² where it is small."]}, "run_times": {"this_property": ["r²SCAN single point with electric field gradients (6 atoms, 3,388 k-points): 11 s on 16 vCPUs (AMD EPYC).", "r²SCAN single point with electric field gradients (6 atoms, 1,568 k-points): 22 s on 4 vCPUs (AMD EPYC).", "Together these used 4.4 vCPU-minutes."]}}